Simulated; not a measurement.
{"formula": "Na2HoMoO4(PO4)", "space_group": "Ibca", "property": "orbital make-up of the electronic states", "method": {"name": "r²SCAN, with Löwdin's projections of the states", "program": "our DFT code", "known_error": "In our tests on 61 crystals, our DFT code and VASP agreed within 0.05 eV on a centre and 1 point on a share nine times in ten, but another choice of orbitals often changes a share by 10 to 60% of itself, and typically moves a centre by 0.1 eV, or by 0.3 for an early metal's d and 0.7 for a metal's p."}, "notes": ["Our DFT code projects the states on free atoms' orbitals, made orthogonal by Löwdin's method, and our own script averages over energy, so counts and shares are approximate.", "A shell's centre is the mean energy of the middle 80% of its filled states, over all its element's atoms, and its marks are the means around their 10% and 90% points. Its count includes its share of the bonds, so a formally empty shell has one too.", "What a shell has below the lowest energy that is counted, as in the 2s bands of N, O and F, is left out, so its count can be short.", "Energies are from the valence-band top, and states are counted down to −12 eV. A shell may have gaps between its marks, so its centre is a mean and needn't be a level. Weight in a distant band can pull a mark far out, and the centre too.", "The shares of the highest filled and the lowest empty state are means over any states that are degenerate with them. Those within 0.3 eV can differ, since a flatter band nearby can outweigh that state.", "The rest of the states lies in shells that aren't named, such as most elements' outer s, or in no orbital, as between the atoms. Most metals' empty p shells aren't projected on, so their neighbours' counts and shares take in part of that weight.", "The d shell of Ho is wide enough to take in part of the neighbours' states, so its weight in the filled states can be too high.", "The remaining notes are on the crystal's structure and ground state.", "Ho is calculated as trivalent, with its 4f electrons held in the core, so their moment and levels are left out. Its PAW file is pslibrary's, regenerated with an added f projector that was set by agreement with VASP.", "The gap in r²SCAN is usually too narrow, but the 4f levels that are left out, above all Pr's and Tb's, can really lie inside a wide gap, and make the real one narrower still."], "values": {"filled_shells": {"Ho 5d": {"electrons_per_atom": 1.2, "centre_eV": -2.92, "lower_mark_eV": -5.5, "upper_mark_eV": -0.8}, "Mo 4d": {"electrons_per_atom": 3.4, "centre_eV": -3.24, "lower_mark_eV": -3.7, "upper_mark_eV": -2.6}, "P 3p": {"electrons_per_atom": 1.0, "centre_eV": -4.67, "lower_mark_eV": -5.3, "upper_mark_eV": -3.0}, "O 2p": {"electrons_per_atom": 4.9, "centre_eV": -1.86, "lower_mark_eV": -4.6, "upper_mark_eV": -0.2}}, "shares_within_0.3_eV_of_the_valence_band_top_percent": {"O 2p": 98, "the rest": 1}, "shares_within_0.3_eV_of_the_conduction_band_bottom_percent": {"Mo 4d": 56, "O 2p": 34, "Ho 5d": 2, "the rest": 8}, "shares_of_the_highest_filled_state_percent": {"O 2p": 99, "the rest": 1}, "shares_of_the_lowest_empty_state_percent": {"Mo 4d": 54, "O 2p": 30, "Ho 5d": 2, "the rest": 14}}, "structure": {"cell": {"a": 6.847, "b": 12.029, "c": 17.937}, "sites": [["Na", "16f", 0.0086, 0.0544, 0.1538], ["Ho", "8d", 0.25, 0.3207, 0], ["Mo", "8e", 0, 0.25, 0.3222], ["P", "8d", 0.25, 0.0679, 0], ["O", "16f", 0.0375, 0.1297, 0.7687], ["O", "16f", 0.0743, 0.1477, 0.0073], ["O", "16f", 0.2108, 0.228, 0.3788], ["O", "16f", 0.2391, 0.0082, 0.5685]], "relaxed_in": "r²SCAN", "starting_structure": "a calculated one from the Materials Project"}, "ground_state": {"method": "r²SCAN", "program": "our DFT code", "energy_above_hull_meV_per_atom": 21, "magnetic_order_without_4f_moments": "none"}, "run_times": {"this_property": ["Our DFT code, r²SCAN single point with density of states (52 atoms, 5×5×5 k-mesh, 10×10×10 k-mesh for the density of states): 8.9 min on 16 vCPUs (AMD EPYC)."]}}